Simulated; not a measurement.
{"formula": "K2Se5", "space_group": "P2_12_12_1", "property": "effective masses", "method": {"name": "r²SCAN+rVV10 without spin–orbit coupling or phonons, as the bare bands' conductivity masses, averaged over each edge's carriers at 300 K", "program": "The DFT code and BoltzTraP2 26.3.1", "known_error": "We have no test on bands as narrow as its holes', whose masses depend strongly on the functional, and whose real carriers often hop as small polarons, while in our tests the electrons' masses of 12 semiconductors were 8% off HSE06's."}, "notes": ["A carrier's mass is the harmonic mean over directions.", "The distance to the next band is the least at one k-point, among the states within 0.1 eV of the edge.", "Spin–orbit coupling splits a degenerate valence top, and can make the holes' density-of-states mass lighter.", "Coordinates of k are in the reciprocal axes of the conventional cell."], "caution": "Some of these results are doubtful; see the notes after them.", "structure": {"cell": {"a": 6.629, "b": 6.959, "c": 17.602}, "sites": [["K", "4a", 0.0936, 0.2427, 0.16], ["K", "4a", 0.1161, 0.414, 0.5071], ["Se", "4a", 0.0341, 0.6218, 0.7929], ["Se", "4a", 0.0815, 0.7452, 0.1651], ["Se", "4a", 0.0818, 0.3541, 0.875], ["Se", "4a", 0.098, 0.923, 0.5136], ["Se", "4a", 0.2442, 0.8631, 0.8479]], "relaxed_in": "r²SCAN+rVV10", "starting_structure": "a calculated one from the Materials Project"}, "values": {"electron_mass_mₑ": 0.9, "electron_masses_by_direction_mₑ": {"along c": 0.54, "along a": 1.3, "along b": 1.4}, "electron_density_of_states_mass_mₑ": 1.4, "effective_density_of_conduction_states_at_300_K_per_cm3": 4.1e+19, "conduction_bottom_at": "near k = (0, 0.26, 0)", "distance_to_the_next_conduction_band_eV": 0.26, "hole_mass_mₑ": 3.3, "hole_masses_by_direction_mₑ": {"along a": 1.8, "along b": 3.4, "along c": 14}, "hole_density_of_states_mass_mₑ": 5.2, "effective_density_of_valence_states_at_300_K_per_cm3": 3e+20, "valence_top_at": "zone-boundary point k = (0, 0.5, 0.5)", "distance_to_the_next_valence_band_eV": 0.0}, "ground_state": {"method": "r²SCAN+rVV10", "program": "dft", "energy_above_hull_meV_per_atom": 8, "magnetic_order": "none"}, "notes_on_the_results": {"notes": ["Two bands meet at the valence top, to within 5 meV.", "HSE06 puts the valence top at Γ, so the holes' masses may differ from these.", "The remaining notes are on the crystal's structure and ground state.", "The crystal lies 8 meV per atom above another structure of this formula, one from Alexandria in space group C2/m.", "At its size, the gap in r²SCAN+rVV10 is typically 20 to 40% too narrow, by our tests, and can be under half the real one."]}, "run_times": {"this_property": ["r²SCAN+rVV10 single point with band energies, 6 runs (28 atoms, 12 k-points): from 19 s (bands at 22 k-points) to 9.7 min (bands at 320 k-points) on 16 vCPUs, summing to 34 min.", "r²SCAN+rVV10 single point with band energies (28 atoms, 12 k-points, bands at 1 k-point): 30 s on 4 vCPUs (Intel Xeon).", "BoltzTraP2, band interpolation and Boltzmann transport (28 atoms, 11 bands, 507 irreducible k-points): 10 s on 4 vCPUs (AMD EPYC).", "Together these used 9.2 vCPU-hours."]}}